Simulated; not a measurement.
{"formula": "FeSO3·3H2O", "space_group": "P2_1/c", "property": "magnetic ground state among collinear orders", "method": {"name": "r²SCAN+U+rVV10 (U = 2.5 eV on Fe)", "program": "dft", "known_error": "On oxides and halides with a U in our tests, it told rightly whether a magnet has a net moment or is an antiferromagnet in 158 of 184, missed measured ordered moments by 0.3 μB on average, and gave an order to 10 of 11 that really have none."}, "notes": ["The moments are spins alone, and a site's is that within a sphere whose radius is about 0.4 of its atom's shortest bond.", "A label such as O2 counts that element's sites, in the structure's order.", "In our tests on oxides, the gap in r²SCAN with a U missed measured ones by 0.5 eV on average, and was about as often too wide as too narrow."], "caution": "Some of these results are doubtful; see the notes after them.", "structure": {"cell": {"a": 7.226, "b": 7.898, "c": 9.065, "beta": 104.44}, "sites": [["Fe", "4e", 0.1602, 0.1439, 0.4799], ["H", "4e", 0.1462, 0.0665, 0.1196], ["H", "4e", 0.2423, -0.001, 0.9904], ["H", "4e", 0.3233, 0.5129, 0.2585], ["H", "4e", 0.3874, 0.1772, 0.7574], ["H", "4e", 0.4864, 0.0724, 0.3669], ["H", "4e", 0.4757, 0.7275, 0.0184], ["S", "4e", 0.1539, 0.7084, 0.8105], ["O", "4e", 0.0184, 0.1797, 0.2567], ["O", "4e", 0.1032, 0.6222, 0.9492], ["O", "4e", 0.2117, 0.1003, 0.0428], ["O", "4e", 0.3121, 0.6654, 0.3849], ["O", "4e", 0.3528, 0.077, 0.6911], ["O", "4e", 0.4253, 0.1707, 0.4008]], "relaxed_in": "r²SCAN+U+rVV10 (U = 2.5 eV on Fe)", "starting_structure": "a calculated one from the Materials Project"}, "values": {"magnetic_order": "antiferromagnetic", "kind_of_order_is_decided_in_this_method": true, "net_moment_μB_per_formula_unit": 0.0, "site_moments_μB": {"Fe": [3.46, -3.46], "O2": [0.04, -0.04]}, "list_of_orders": [{"order": "spins opposed in none of the Fe–Fe pairs at 3.33 Å, all at 4.83 Å and all at 5.34 Å", "energy_meV_per_magnetic_atom": -1.1}, {"order": "the ground state's order (spins opposed in none of the Fe–Fe pairs at 3.33 Å, all at 4.83 Å and none at 5.34 Å)", "energy_meV_per_magnetic_atom": -1.1}, {"order": "spins opposed in none of the Fe–Fe pairs at 3.33 Å, half at 4.83 Å and none at 5.34 Å", "energy_meV_per_magnetic_atom": -0.5}, {"order": "spins opposed in none of the Fe–Fe pairs at 3.33 Å, half at 4.83 Å and all at 5.34 Å", "energy_meV_per_magnetic_atom": -0.5}, {"order": "spins opposed in all of the Fe–Fe pairs at 3.33 Å, none at 4.83 Å and all at 5.34 Å", "energy_meV_per_magnetic_atom": -0.5}, {"order": "parallel spins", "energy_meV_per_magnetic_atom": 0}]}, "ground_state": {"method": "r²SCAN+U+rVV10", "program": "dft", "energy_above_hull_meV_per_atom": 33}, "notes_on_the_results": {"notes": ["By their coarse meshes of k-points, the list's energies can be several meV off.", "Two compounds that might be among its lowest competing phases, Fe₇S₈ (from the Materials Project, space group C2/c, with 30 atoms in its primitive cell) and Fe₇S₈ (from the Materials Project, space group P3_121, with 45 atoms in its primitive cell), went uncalculated, so the energy above the hull may be too low.", "Spins are parallel out to 3.33 Å, and opposed in all of the Fe–Fe pairs at 4.83 Å and in none at 5.34 Å. The spins form alternating (001) layers, 4.4 Å apart.", "This is the lowest state found from 14 collinear starts. The list's distances and energies, per Fe, are from rougher runs with fewer k-points, on the structure relaxed from parallel spins. With the full k-points, and relaxed only where that promised a gain, this state lies 1.1 meV per Fe below parallel spins. The list leaves out further states, from −0.5 up.", "The electrons with a U may settle in several states, and this is the lowest that a search found in this cell."]}}